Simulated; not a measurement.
{"step": "AlH(Me-amd)* → Al(Me-amd)* + H*", "abbreviations": {"Me-amd": "N,N'-dimethylacetamidinate, C4H9N2"}, "face": "RuAl(110)", "about": "Part of a network of reactions for the thermal atomic layer deposition of RuAl on itself. The slab was cut from the crystal at rev-vdW-DF2's lattice (a = 2.993 Å), and is 6.3 Å thick, with its lowest 50% of atoms held and Al and Ru outermost. In rev-vdW-DF2 its surface energy is 42% above that of the lowest face that was tried, (100), at chemical potentials midway between those of the film's equilibria with its two neighbouring solids. In rev-vdW-DF2's tests of this slab with Cl, CO and an adatom, a finer k-mesh than the energies' moved an energy of adsorption by up to 0.007 eV (0.4%), a wider cell (where the site was the same) by 0.01 eV (0.6%), and more held layers by 0.05 eV (2.7%), where the percentages are of those energies' mean size. The clean slab has no moment in rev-vdW-DF2, but r²SCAN+rVV10 has a magnetic state that is 1 meV an atom lower, which isn't used.", "method": "Plane-wave PAW DFT in our DFT code. rev-vdW-DF2 made the structures and vibrations, from starts that learned potentials proposed, and r²SCAN+rVV10, optB88-vdW and RPBE are single points on those structures. optB88-vdW is close kin to rev-vdW-DF2, so their agreement shows little, and RPBE has no dispersion, so it binds large fragments too weakly. A star marks what is adsorbed. Each fragment is alone in its cell on a clean face, where a film that grows is crowded and rough. Energies are electronic, with no zero-point energy unless they say so. The slab is Al32Ru32, with its lowest 32 atoms held, in a cell of 1.01 nm² by 25 Å, with a dipole correction. Its k-mesh is 2×2 shifted for structures and 3×3 for energies, which are extrapolated from a Gaussian smearing of 0.2 eV. Each energy had a search for lower electronic states. rev-vdW-DF2's also tested for a magnet, and the other methods have spin only where it found one. Wavenumbers are with the slab held still, so by the reduced mass the stretch of a bond to one of its atoms is too low, by up to about half where that atom is much the lighter. Reactants and products are each at their lowest found, and apart, from runs that aren't among those timed here. Atoms count as bonded within 1.22 times the sum of their covalent radii plus 0.1 Å, and hollows of different stacking aren't told apart.", "search": "The learned potential PET-MAD began 18 scans and 40 guesses with the bonds half made, and refined the lowest, which it also tried at 24 other places. Another learned potential climbed from 32 copies of the lowest tops. DFT tried 3 of the lowest paths, and a lower one may exist. Moves between sites and conformers are taken to be faster than the step. One calculator jumped between all these structures, which is the likely cause of any warning on its trajectory's energy.", "known_errors": ["Against 15 barriers of small molecules on Ru, Rh, Ir and NiAl, derived from measurements (three are those of functionals that match molecular beams, one of them RPBE), the mean absolute error was 0.41 eV (46% of the mean size) in rev-vdW-DF2, 0.50 (55%) in r²SCAN+rVV10, 0.35 (39%) in optB88-vdW and 0.16 (18%) in RPBE. On average rev-vdW-DF2 put the 7 from the gas 0.56 eV (77%) too low, the 5 splittings on the surface 0.29 eV (31%) too low and the 3 recombinations 0.28 eV (22%) too high. In rev-vdW-DF2, 29 differences between them of over 0.2 eV (0.87 on average) were 58% off, and 86% had the right sign. So rev-vdW-DF2 missed our pass mark (0.2 eV and 25%, with differences under 50% off and 85% right in sign). RPBE met it. Trends between faces are barely tested. No measured case had a halogen, a precursor or a large ligand, or was on Mo or a silicide.", "In all 26 whole reactions that were checked against tabulated enthalpies (of metal halides, carbonyls and RuO₄), all four methods put the way from the gaseous precursor to the film too far uphill, by a mean 1.6 to 1.9 eV a molecule (47% to 57% of the mean size). Their spread doesn't show this error, and how it's shared among the steps is unknown.", "A random 162 steps were searched again on PET-MAD alone, about three times as hard and from another seed. In rev-vdW-DF2 its top was over 0.1 eV lower (about 14% of a typical barrier) in 24, and that much higher in 11. Only 10 of the lower ones were converged saddles that lead to the products, and those were at most 0.5 eV lower.", "As a test of the program alone, VASP made r²SCAN+rVV10 single points on the same structures for 1099 steps of smaller fragments without spin. Its barriers differed from our DFT code's by a mean 0.004 eV (0.6% of their mean size), and by at most 0.03."], "outcome": "The top is a saddle that was converged on DFT's forces, with a negative curvature along its mode. DFT relaxations from its two sides gave the structures before and after it. Those could stop at 0.05 eV/Å, so either may be a shelf and no true minimum.", "top_above_the_reactants_eV": {"rev-vdW-DF2": 0.09, "r²SCAN+rVV10": 0.1, "optB88-vdW": 0.11, "RPBE": 0.07, "range": "0.04 eV, of values near zero (0.02 eV without RPBE)"}, "reaction_energy_eV": {"rev-vdW-DF2": 0.15, "r²SCAN+rVV10": 0.14, "optB88-vdW": 0.18, "RPBE": 0.13, "range": "0.05 eV, 33% of their mean size (0.04 eV without RPBE)", "signs": "agree"}, "rates": {"about": "By transition-state theory, at kT/h over the highest in free energy of the top and the two sides, with no tunnelling, diffusion or count of equivalent paths. Where two fragments meet, a constant is per site, and is to be multiplied by both coverages. The adsorbate's atoms vibrate harmonically on a rigid slab, with imaginary modes and those under 50 cm⁻¹ raised to that, which understates the entropy of what is loosely bound.", "°C": [200, 300, 400], "forward": {"rev-vdW-DF2_zero_point_change_to_the_top_eV": -0.05, "rev-vdW-DF2_prefactor_over_the_top_at_300_°C_per_s": "1.0e+13", "log10_rate_constant_per_s": {"rev-vdW-DF2": [11.5, 11.8, 12.1], "r²SCAN+rVV10": [11.6, 11.9, 12.2], "optB88-vdW": [11.2, 11.6, 11.9], "RPBE": [11.7, 12.0, 12.2], "range": [0.5, 0.4, 0.3], "range_without_RPBE": [0.4, 0.3, 0.3]}}, "backward": "In every method its free energy only falls, so it's at the theory's ceiling of kT/h, about 1e13 per s."}, "in_rev-vdW-DF2": {"apart": {"AlH(Me-amd)*": "Al to 2 Al and 2 Ru; H to 1 Ru", "Al(Me-amd)*": "Al to 2 Al and 2 Ru", "H*": "H to 2 Ru"}, "along_the_path": {"before": {"eV_against_the_top_on_the_structures_mesh": -0.08, "parting_Al1–H17_Å": 1.94, "bonded": "Al to 2 Al and 2 Ru; H to 1 Ru"}, "top": {"eV_against_the_top_on_the_structures_mesh": 0.0, "parting_Al1–H17_Å": 2.54, "bonded": "Al to 2 Al and 2 Ru; H to 1 Ru"}, "after": {"eV_against_the_top_on_the_structures_mesh": -0.06, "parting_Al1–H17_Å": 3.06, "bonded": "Al to 2 Al and 2 Ru; H to 2 Ru"}}, "at_the_top": {"bonds_to_the_slab_Å": {"Al1–Ru(s)": [2.44, 2.55], "Al1–Al(s)": [2.9, 2.9], "H17–Ru(s)": [1.67]}, "own_bonds_Å": {"Al1–N6": 1.94, "C2–N6": 1.44, "Al1–C7": 2.36, "N6–C7": 1.34, "C7–C8": 1.5, "Al1–N12": 1.93, "C7–N12": 1.34, "N12–C13": 1.44}, "bader_charge_e": 0.92, "bader_charges_e": {"Al1": 2.0, "C2": 0.37, "N6": -1.36, "C7": 0.98, "C8": 0.02, "N12": -1.37, "C13": 0.37}, "work_function_eV": {"clean": 4.91, "with_it": 3.5}, "d_band_centre_of_the_bonded_atoms_when_clean_eV": -0.83, "largest_move_of_a_slab_atom_Å": 0.15, "wavenumbers_cm-1": "424i 28 32 34 72 86 101 105 118 132 155 190 195 220 256 273 321 508 555 579 583 797 932 1009 1064 1085 1105 1126 1138 1252 1346 1384 1404 1420 1424 1439 1440 1443 1445 1493 1513 1711 2883 2896 2928 2943 2950 2976 2977 3005 3057", "structure_Å": "Al1 0.00 0.00 1.97; C2 1.75 -1.78 3.98; H3 2.37 -2.06 3.12; H4 2.43 -1.35 4.74; H5 1.32 -2.71 4.39; N6 0.75 -0.85 3.54; C7 -0.25 -0.36 4.29; C8 -0.51 -0.67 5.72; H9 -1.45 -1.23 5.82; H10 0.30 -1.27 6.16; H11 -0.62 0.25 6.30; N12 -1.02 0.45 3.55; C13 -2.23 1.08 4.02; H14 -2.98 0.35 4.37; H15 -2.04 1.80 4.83; H16 -2.68 1.64 3.18; H17 1.45 2.02 1.44; Al(s) -1.74 1.15 -0.04; Al(s) 1.67 -1.26 -0.04; Ru(s) 0.89 1.25 0.08; Ru(s) -0.93 -1.32 0.01"}}, "notes": ["In rev-vdW-DF2, r²SCAN+rVV10, optB88-vdW, RPBE the top lies below the reactants or the products, so the barrier is only the rise to the higher of those."], "run_times": ["a search for a fragment's poses with the learned potential PET-MAD (81 atoms): 808 s on 16 vCPUs (Intel Xeon).", "a search for a step's saddles with the learned potential PET-MAD (81 atoms): 580 s on 16 vCPUs (AMD EPYC).", "rev-vdW-DF2 search for a saddle and its ends in our DFT code, with the learned potential PET-MAD choosing the steps, 2 runs (81 atoms): 350 to 376 s each on 16 vCPUs (AMD EPYC, Intel Xeon).", "rev-vdW-DF2 relaxation of a slab in our DFT code (64 atoms): 22 s on 16 vCPUs (AMD EPYC).", "rev-vdW-DF2 single point on a slab in our DFT code, with a search for lower electronic states, 3 runs (64 to 81 atoms): 15 to 615 s each on 16 vCPUs (AMD EPYC, Intel Xeon).", "r²SCAN+rVV10 single point on a slab in our DFT code, with a search for lower electronic states, 2 runs (64 to 81 atoms): 93 to 202 s each on 16 vCPUs (AMD EPYC, Intel Xeon).", "optB88-vdW single point on a slab in our DFT code, with a search for lower electronic states, 2 runs (64 to 81 atoms): 29 to 85 s each on 16 vCPUs (AMD EPYC, Intel Xeon).", "RPBE single point on a slab in our DFT code, with a search for lower electronic states, 2 runs (64 to 81 atoms): 21 to 24 s each on 16 vCPUs (AMD EPYC).", "searches for saddles and their ends with a learned potential, and not DFT (81 atoms): 20 s on one shared H100.", "rev-vdW-DF2 force constants of an adsorbate by finite differences in our DFT code, 3 runs (81 atoms): 420 to 640 s each on 16 vCPUs (AMD EPYC, Intel Xeon)."]}